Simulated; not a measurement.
{"formula": "TiS2", "space_group": "Fd-3m", "property": "orbital make-up of the electronic states", "method": {"name": "r²SCAN, with Löwdin's projections of the states", "program": "our DFT code", "known_error": "In our tests on 61 crystals, our DFT code and VASP agreed within 0.05 eV on a centre and 1 point on a share nine times in ten, but another choice of orbitals often changes a share by 10 to 60% of itself, and typically moves a centre by 0.1 eV, or by 0.3 for an early metal's d and 0.7 for a metal's p."}, "notes": ["Our DFT code projects the states on free atoms' orbitals, made orthogonal by Löwdin's method, and our own script averages over energy, so counts and shares are approximate.", "A shell's centre is the mean energy of the middle 80% of its filled states, over all its element's atoms, and its marks are the means around their 10% and 90% points. Its count includes its share of the bonds, so a formally empty shell has one too.", "Energies are from the Fermi level, and states are counted down to −17 eV. A shell may have gaps between its marks, so its centre is a mean and needn't be a level. Weight in a distant band can pull a mark far out, and the centre too.", "Densities of states are of both spins, and are converged to about 5%, except beside narrow peaks and in dips. Those at the Fermi level are averaged over about 0.1 eV, so beside a steep edge they take in its tail.", "The rest of the states lies in shells that aren't named, such as most elements' outer s, or in no orbital, as between the atoms. Most metals' empty p shells aren't projected on, so their neighbours' counts and shares take in part of that weight.", "The remaining notes are on the crystal's structure and ground state.", "A real form can lie above another if it is made at high pressure or temperature. DFT can also misrank two forms, as r²SCAN puts rutile above anatase, and hcp Co above bcc."], "caution": "The crystal's structure or ground state is in some doubt; see the notes after the results.", "values": {"filled_shells": {"Ti 3d": {"electrons_per_atom": 2.6, "centre_eV": null, "lower_mark_eV": null, "upper_mark_eV": -1.5}, "S 3p": {"electrons_per_atom": 4.5, "centre_eV": -2.87, "lower_mark_eV": -4.6, "upper_mark_eV": -1.1}}, "states_at_the_fermi_level_per_eV_per_atom": 0.025, "mean_states_per_eV_per_atom_in_ranges_from_the_fermi_level": {"−1.5 to 0 eV": 0.43, "−0.3 to 0 eV": 0.072, "0 to 0.3 eV": 0.055, "0 to 1.5 eV": 0.54}, "shares_at_the_fermi_level_percent": {"S 3p": 49, "Ti 3d": 48, "the rest": 3}, "states_at_the_fermi_level_per_eV_per_atom_of_its_element": {"Ti 3d": 0.037, "S 3p": 0.019}}, "structure": {"origin_choice": 2, "cell": {"a": 9.813}, "sites": [["Ti", "16c", 0, 0, 0], ["S", "32e", 0.2473, 0.2473, 0.2473]], "relaxed_in": "r²SCAN", "starting_structure": "a calculated one from the Materials Project"}, "ground_state": {"method": "r²SCAN", "program": "our DFT code", "energy_above_hull_meV_per_atom": 17, "magnetic_order": "none"}, "notes_on_the_results": {"notes": ["Part of Ti 3d lies far down, among the s bands, which pull its lower mark down to −8.0 eV, and can pull its centre too, which comes out at −3.17 eV, so neither is given as a value.", "Within 1.5 eV of the Fermi level the density of states, per eV and atom and averaged over about 0.1 eV, is highest (1.26) at the upper end of that range. Within 1.5 eV of the Fermi level it is lowest (0.023) at −0.05 eV.", "The remaining notes are on the crystal's structure and ground state.", "The crystal lies 17 meV per atom above another structure of this formula, one from the Materials Project in space group P-3m1.", "The ground state's bands, in r²SCAN, touch or overlap only slightly, and that functional can close a real gap."]}, "run_times": {"this_property": ["Our DFT code, r²SCAN single point with density of states (12 atoms, 7×7×7 k-mesh, 12×12×12 k-mesh for the density of states): 8 s on 16 vCPUs (AMD EPYC)."]}}